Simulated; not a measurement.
{"material": "amorphous Nb₂₆Pb₁₆Te₅₈ oxide", "nominal_atomic_percent": {"Nb": 8.75, "O": 66.33, "Pb": 5.39, "Te": 19.53}, "how_its_cells_were_made": "The learned potential PET-MAD-S 1.6 cooled 6 melts of about 99 atoms (starting temperature 3200 to 3500 K) at 70 to 78 K/ps, with its pressure corrected to DFT's, to 45% of their starting temperature, and then to 300 K in a few ps. VASP, in r²SCAN+rVV10 without spin, then relaxed each glass's atoms and volume at 0 K. Springs kept the hot anions from pairing. So fast a quench leaves more disorder than a real glass has, and the composition may really crystallise or unmix.", "cells": 6, "density": {"method": "The volume that VASP's r²SCAN+rVV10 gave after the learned potential's quench.", "known_error": "It was 4% from the measured density (root mean square) in 45 oxide glasses and dense films.", "g_per_cm3": 5.71}, "thermal_conductivity": {"method": "Calculated by the harmonic theory of Allen and Feldman, in r²SCAN+rVV10 without spin, by our plane-wave PAW DFT code. That relaxed each cell's atoms again at its volume, to 0.003 eV/Å, and found its force constants by perturbation theory, at 500 eV and Γ. They were interpolated to 4×4×4 wavevectors, with the long-ranged forces of the Born charges. A mode's diffusivity sums its couplings to the others by the heat flux, and we gave that sum's delta function a Gaussian's standard deviation of 0.89 to 0.94 meV, which is four spacings of the lower half of the modes. The modes have Bose–Einstein statistics, and the structure is frozen at every temperature. Anharmonicity, the long free paths of sound waves, any electrons' heat and a film's interfaces are left out.", "known_error": "It usually reads low, and it failed its check on films. For about 55 bulk oxide glasses at room temperature, it gave a median 0.8 of the measured value, and 0.65 to 1.1 for eight in ten. About a quarter of those were measured as diffusivities, which we multiplied by our own heat capacities. For 19 oxide and nitride films the median was 0.8 too, but that range was 0.5 to 1.6, and it predicted the changes between one laboratory's films no better than assuming none. In–Zn and In–Ga–Zn oxides read 0.45 to 0.75, and no oxide of Hf or Zr could be checked. Other temperatures are nearly unchecked, and the cold values can be much lower still, as Si₃N₄'s was at 100 K.", "numerical_tests": "In tests on three to fourteen oxide cells each, other k-points, a higher cutoff or HSE06 moved the value at 300 K by under 2%. Twice the atoms moved Al₂O₃'s by 2%, and SiO₂'s by −1 ± 8%. VASP's force constants, with our own sum, agreed within 3% in two cells.", "cautions": ["Some of these results are doubtful; see the notes after them."], "at_300_k_w_per_m_k": 0.522, "its_standard_error_over_the_cells": 0.02, "by_cell_at_300_k_w_per_m_k": {"1": 0.48, "2": 0.574, "3": 0.449, "4": 0.54, "5": 0.512, "6": 0.576}, "thermal_diffusivity_at_300_k_mm2_per_s": 0.256, "by_temperature_w_per_m_k": {"100 K": 0.295, "150 K": 0.384, "200 K": 0.446, "250 K": 0.49, "300 K": 0.522, "400 K": 0.563, "500 K": 0.586, "600 K": 0.6}, "notes_on_the_results": {"cautions": ["In cells 2 and 6, some interpolated modes away from Γ are imaginary, and are left out."]}}, "minimum_thermal_conductivity": {"method": "Cahill and Pohl's formula, for comparison, with the speeds of sound from Voigt's averages of VASP's r²SCAN+rVV10 elastic constants. For those a learned potential proposed how the ions follow a strain.", "known_error": "For about 75 oxides and nitrides, the value at 300 K was a median 1.0 times the measured one, and 0.7 to 1.6 for eight in ten. Such cells' Young's moduli average about a fifth under the measured ones, so the speeds are probably a tenth low.", "longitudinal_and_transverse_speeds_km_per_s": [3.22, 1.82], "at_300_k_w_per_m_k": 0.58, "at_high_temperature_w_per_m_k": 0.6}, "thermodynamics": {"method": "Our harmonic sums over the same r²SCAN+rVV10 modes of our DFT code, at constant volume.", "known_error": "They weren't checked against measurements. They leave out anharmonicity, expansion, the glass transition and the configurational entropy.", "heat_capacity_j_per_g_k": {"100 K": 0.179, "150 K": 0.245, "200 K": 0.294, "250 K": 0.33, "300 K": 0.356, "400 K": 0.391, "500 K": 0.41, "600 K": 0.423}, "vibrational_entropy_at_300_k_j_per_k_and_mole_of_atoms": 24.5, "zero_point_energy_mev_per_atom": 61.7}, "vibrations": {"method": "Our sums over the same harmonic r²SCAN+rVV10 modes and Allen–Feldman diffusivities of our DFT code, with the cells pooled. A participation ratio is 1 where all atoms share a mode's energy equally.", "known_error": "They weren't checked against measurements. In four cells of various glasses, VASP's wavenumbers agreed within about 5 cm⁻¹ (root mean square). So small a cell describes the lowest band poorly, and overstates a localised mode's participation ratio.", "columns": ["per cent of the modes", "their mean diffusivity in mm²/s", "per cent of the conductivity at 300 K", "their mean participation ratio at Γ", "per cent of the infrared intensity at Γ, by the Born charges of every cell"], "by_wavenumber_per_cm": {"0 to 50": [5.9, 0.421, 12.3, 0.18, 0.6], "50 to 100": [11.5, 0.308, 17.4, 0.27, 2.5], "100 to 150": [10.0, 0.26, 12.5, 0.36, 3.6], "150 to 200": [9.6, 0.243, 11.0, 0.4, 5.1], "200 to 250": [8.8, 0.245, 9.7, 0.37, 6.4], "250 to 300": [8.0, 0.255, 8.8, 0.36, 9.1], "300 to 350": [7.3, 0.248, 7.4, 0.33, 7.4], "350 to 400": [6.2, 0.219, 5.2, 0.27, 6.7], "400 to 450": [4.8, 0.184, 3.2, 0.2, 5.0], "450 to 500": [3.9, 0.131, 1.7, 0.13, 4.7], "500 to 550": [2.6, 0.145, 1.1, 0.1, 6.3], "550 to 600": [3.2, 0.196, 1.7, 0.14, 11.3], "600 to 650": [4.4, 0.232, 2.5, 0.2, 12.3], "650 to 700": [3.5, 0.234, 1.8, 0.2, 8.0], "700 to 750": [3.1, 0.258, 1.6, 0.18, 3.9], "750 to 800": [3.4, 0.235, 1.4, 0.16, 4.1], "800 to 850": [2.2, 0.129, 0.4, 0.09, 1.6], "850 to 900": [1.4, 0.054, 0.1, 0.07, 1.1], "900 to 950": [0.3, 0.014, 0.0, 0.03, 0.2]}}, "dielectric_response": {"method": "Perturbation theory in r²SCAN+rVV10 by our DFT code, on a shifted 2×2×2 mesh, with the ions' part from the harmonic modes at Γ. One soft mode can dominate that part in a cell, so these are medians over every cell.", "known_error": "These weren't themselves checked against measurements. In 356 oxide cells both constants were a median 2% above those of a method in VASP, whose static constant erred by about 25% against measured oxides. That one was 1.6 to 1.8 times too high for five of nine films with much La or Zr, and only 0.4 to 0.6 of the four highest measured constants, those of Nb₂O₅, SrTa₂O₆, LaLuO₃ and a bismuth borate.", "electronic_dielectric_constant": 4.5, "static_dielectric_constant": 27.2, "mean_born_charges_e": {"Nb": 5.9, "O": -2.31, "Pb": 3.35, "Te": 4.29}}, "run_times": ["r²SCAN+rVV10 relaxation, perturbation theory with a field and Allen–Feldman sums in our DFT code, 6 runs (97 to 102 atoms): 668 to 881 s each on 16 vCPUs (AMD EPYC)."]}